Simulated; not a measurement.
{"material": "amorphous Al₀.₆Sc₀.₄O₁.₂₉N₀.₁₄ on monolayer WS₂", "family": "amorphous insulators on monolayer channels", "design": {"channel": "WS2", "host": "Al", "guest": "Sc", "share": 0.4, "nitrogen": 0.1}, "what": "one periodic stack of amorphous Al₀.₆Sc₀.₄O₁.₂₉N₀.₁₄ and monolayer WS₂, with two interfaces", "formula": "Al33Sc22W12H8N9O73S24", "method": "A stack is periodic, with one perfect trigonal prismatic sheet of 12 formula units between the two faces of a film of the insulator. The film was melted and quenched alone by the learned potential PET-MAD, with every mass set to 25 u, and four hydrogens on each face, which extra anions balance (two H₂O in an oxide). Restraints kept it within 21 Å, the anions apart, and each hydrogen on an anion near its face. That potential, with D3's dispersion, laid the sheet on the film and set the stack's height. Then r²SCAN+rVV10 relaxed its atoms for up to about eight steps at Γ, and r²SCAN at one other k-point lined up the sheet and the film's middle by the potentials at their atoms. The insulator's edges are medians over 6 cells of the glass alone, which PET-MAD quenched and r²SCAN relaxed. They are from PBE0 with 1/ε∞ of exact exchange, in one snapshot of PET-MAD's zero-point and 300 K vibrations. The sheet is cut from the 2H crystal, as r²SCAN+rVV10 relaxes that. Its edges are the free sheet's in HSE06, each moved as spin–orbit coupling moves r²SCAN's. The code is our DFT code, but for the crystal, the spin–orbit shifts and the glass's ε∞, which are VASP's.", "check_against_measurements": {"summary": "This method failed its check, against 20 barriers for holes by photoemission on MoS₂ and WS₂ of one or more layers. A change of insulator was 1.31 eV off (root mean square), where 0.5 was allowed and predicting no change gives 1.28. The values were 1.0 eV off, and the worst, one each of TiO₂ and ZnO, 2.5 eV. Three changes of channel on silica were 0.95 eV off, against 0.57. Six conduction edges by internal photoemission were from 0.4 eV too low to 1.4 eV too high. These figures are from before hydrogen was tethered to the anions in the melt. The channel's gap, which the barrier for electrons subtracts, is unchecked, as are the density, the permittivity and the bonds.", "properties": {}}, "caveats": ["The barriers rest on the dipoles of the film's faces, which the potential and the assumed amount of hydrogen set, and the standard errors leave that out. The potential feels no long-range field, and nothing keeps a film unpolarised. So a stack's barriers are for the film's middle, between faces whose own can differ by 2 eV. An insulator that is grown on a sheet may meet it quite differently, and its screening of the sheet's gap isn't included.", "A stack has a gap if r²SCAN gives it over 0.3 eV at its one k-point. The others are averaged in, and the mean is unsound if they are the majority.", "By our own rule, a cell is partly crystallised if its cations' strongest Bragg peak is over half a perfect crystal's. Glassy ones have 0.15 to 0.4 of it, and some lie between.", "The hybrid's gaps of these glasses can miss those of real films by about 2 eV either way. Silica's is 9.9 eV against a measured 8.9 (Afanas'ev and Stesmans, 2000).", "The quick quench leaves defects in some films, such as molecules of water, or silicon with under four anions."], "against_photoemission": "This very pair wasn't compared. In the check's Al₂O₃ on monolayer WS₂, the barrier for holes is 0.32 eV above one group's measured value. Nitrogen moves the valence edge, and this design may miss by another amount.", "this_stack": {"electron_barrier_ev": 2.526, "hole_barrier_ev": 1.312, "r2scan_gap_at_one_k_point_ev": 1.475}, "mean_of_all_stacks": {"electron_barrier_ev": 2.027, "hole_barrier_ev": 1.811, "percent_with_a_gap": 100.0}, "partly_crystallised": false, "strongest_bragg_peak_of_the_cations": 0.201, "closest_pair_across_without_hydrogen": {"atoms": "S–O", "angstrom": 2.87}, "hydrogens_on_no_anion": 0, "oxygens_with_two_or_more_hydrogens": 1, "quench_ps": 14.7, "structure_from_learned_potential": {"lattice_angstrom": [[10.97, 0.0, 0.0], [-5.485, 9.5, 0.0], [0.0, 0.0, 25.903]], "sites_fractional": [["W", 0.1828, 0.6683, 0.0522], ["S", 0.8521, 0.3355, 0.9938], ["S", 0.8485, 0.3343, 0.1128], ["W", 0.3481, 0.0004, 0.0519], ["S", 0.0155, 0.6677, 0.9919], ["S", 0.016, 0.6692, 0.1124], ["W", 0.1823, 0.1682, 0.052], ["S", 0.849, 0.8344, 0.9913], ["S", 0.8489, 0.8351, 0.1121], ["W", 0.349, 0.5014, 0.0521], ["S", 0.0165, 0.169, 0.9917], ["S", 0.0154, 0.1668, 0.1126], ["W", 0.5154, 0.8347, 0.0515], ["S", 0.1825, 0.5015, 0.9921], ["S", 0.1837, 0.5028, 0.1129], ["W", 0.5156, 0.3356, 0.0521], ["S", 0.1822, 0.0012, 0.9916], ["S", 0.1822, 0.0013, 0.1121], ["W", 0.6822, 0.6684, 0.0519], ["S", 0.3495, 0.335, 0.9916], ["S", 0.3492, 0.3348, 0.1123], ["W", 0.8495, 0.0014, 0.0515], ["S", 0.5155, 0.668, 0.9914], ["S", 0.5158, 0.6691, 0.112], ["W", 0.6826, 0.167, 0.0525], ["S", 0.3486, 0.8346, 0.9915], ["S", 0.3502, 0.8359, 0.1122], ["W", 0.8493, 0.5022, 0.0527], ["S", 0.5159, 0.1679, 0.9926], ["S", 0.5149, 0.1681, 0.1118], ["W", 0.0152, 0.8348, 0.0518], ["S", 0.6829, 0.5019, 0.9921], ["S", 0.6819, 0.5017, 0.1125], ["W", 0.0178, 0.3348, 0.053], ["S", 0.6822, 0.0019, 0.9913], ["S", 0.6826, 0.9995, 0.1113], ["O", 0.7042, 0.0601, 0.7028], ["Al", 0.3194, 0.3735, 0.354], ["O", 0.8041, 0.6883, 0.3773], ["O", 0.7012, 0.3207, 0.8988], ["Al", 0.9109, 0.2755, 0.5788], ["Sc", 0.6874, 0.9051, 0.5397], ["Al", 0.3263, 0.949, 0.7296], ["O", 0.1446, 0.8797, 0.719], ["O", 0.5216, 0.317, 0.7738], ["Al", 0.3443, 0.1863, 0.8012], ["O", 0.4735, 0.1413, 0.2947], ["Sc", 0.4821, 0.8588, 0.4227], ["Sc", 0.0302, 0.8513, 0.4811], ["O", 0.6654, 0.2765, 0.4881], ["Al", 0.0174, 0.1252, 0.5037], ["Al", 0.3246, 0.4605, 0.6775], ["O", 0.332, 0.0163, 0.792], ["O", 0.1707, 0.3858, 0.7127], ["O", 0.953, 0.2088, 0.6454], ["Al", 0.9918, 0.7252, 0.6918], ["Sc", 0.9896, 0.8906, 0.5962], ["Al", 0.3035, 0.0887, 0.5201], ["O", 0.4817, 0.8872, 0.295], ["O", 0.5841, 0.3154, 0.6411], ["O", 0.43, 0.8708, 0.8515], ["O", 0.094, 0.234, 0.4498], ["O", 0.69, 0.6525, 0.7843], ["O", 0.1007, 0.8942, 0.3989], ["Al", 0.3042, 0.8211, 0.3147], ["O", 0.4156, 0.2717, 0.5435], ["O", 0.7761, 0.3077, 0.7118], ["Sc", 0.4425, 0.264, 0.6987], ["Al", 0.4613, 0.0352, 0.8371], ["O", 0.5383, 0.7222, 0.3895], ["Sc", 0.8287, 0.9871, 0.6737], ["Al", 0.4645, 0.7371, 0.7207], ["Sc", 0.5211, 0.3239, 0.4445], ["Al", 0.7976, 0.47, 0.735], ["Al", 0.5705, 0.1776, 0.3548], ["O", 0.61, 0.0758, 0.2068], ["O", 0.0703, 0.2529, 0.5583], ["O", 0.8618, 0.9546, 0.3488], ["O", 0.188, 0.6688, 0.5512], ["O", 0.5154, 0.8166, 0.5837], ["O", 0.4138, 0.0461, 0.5597], ["O", 0.0808, 0.0599, 0.6497], ["Al", 0.0032, 0.5086, 0.7958], ["Sc", 0.7595, 0.8344, 0.4107], ["O", 0.8894, 0.7381, 0.8718], ["N", 0.8129, 0.4705, 0.8066], ["O", 0.9954, 0.5669, 0.728], ["Al", 0.6292, 0.3144, 0.8312], ["O", 0.987, 0.4443, 0.6189], ["Sc", 0.373, 0.8473, 0.5373], ["O", 0.2634, 0.6458, 0.3107], ["N", 0.0301, 0.7506, 0.6253], ["O", 0.1593, 0.6225, 0.8228], ["O", 0.6053, 0.5012, 0.4856], ["O", 0.5602, 0.9608, 0.4935], ["O", 0.3768, 0.6329, 0.6636], ["Sc", 0.6378, 0.5315, 0.3372], ["O", 0.3409, 0.4774, 0.5192], ["Al", 0.1784, 0.5973, 0.3746], ["O", 0.3277, 0.1375, 0.4521], ["Al", 0.9729, 0.7086, 0.3867], ["Al", 0.4097, 0.4184, 0.5668], ["O", 0.1163, 0.0357, 0.535], ["Sc", 0.9871, 0.5995, 0.576], ["O", 0.3699, 0.7003, 0.4733], ["O", 0.4564, 0.4573, 0.713], ["O", 0.2161, 0.4503, 0.3745], ["O", 0.218, 0.9075, 0.2954], ["O", 0.2929, 0.3464, 0.6247], ["O", 0.3712, 0.8193, 0.7431], ["O", 0.7033, 0.9995, 0.4085], ["Al", 0.6817, 0.5032, 0.6294], ["O", 0.9911, 0.103, 0.7491], ["Al", 0.7747, 0.608, 0.8324], ["Al", 0.3336, 0.7345, 0.809], ["Al", 0.547, 0.7122, 0.6273], ["Al", 0.2846, 0.9675, 0.4215], ["N", 0.7746, 0.5815, 0.6903], ["N", 0.6537, 0.3595, 0.3778], ["O", 0.8919, 0.7486, 0.5375], ["Al", 0.0518, 0.3355, 0.4094], ["Al", 0.2945, 0.085, 0.3042], ["Al", 0.6465, 0.1679, 0.6669], ["O", 0.4516, 0.1881, 0.8595], ["O", 0.2562, 0.1529, 0.7346], ["Sc", 0.7856, 0.1646, 0.7668], ["N", 0.2414, 0.1837, 0.3412], ["O", 0.4467, 0.4333, 0.4053], ["Sc", 0.8745, 0.449, 0.4629], ["Al", 0.1087, 0.2152, 0.6199], ["Sc", 0.1858, 0.5228, 0.5081], ["O", 0.668, 0.7182, 0.2922], ["Sc", 0.4745, 0.6848, 0.3111], ["O", 0.9097, 0.8534, 0.7096], ["O", 0.4189, 0.6418, 0.7818], ["O", 0.9874, 0.335, 0.7835], ["O", 0.9901, 0.2147, 0.3568], ["N", 0.5763, 0.574, 0.5952], ["O", 0.0071, 0.5837, 0.3559], ["O", 0.2708, 0.3078, 0.8088], ["Al", 0.8111, 0.0885, 0.3523], ["O", 0.5988, 0.4786, 0.8581], ["O", 0.7206, 0.191, 0.6022], ["O", 0.282, 0.7945, 0.3866], ["O", 0.949, 0.4019, 0.5243], ["O", 0.8654, 0.2986, 0.4153], ["O", 0.4419, 0.4885, 0.308], ["Sc", 0.5891, 0.2458, 0.5623], ["Al", 0.5792, 0.0615, 0.2715], ["N", 0.7594, 0.4837, 0.2809], ["O", 0.4655, 0.0853, 0.6923], ["Sc", 0.7266, 0.1375, 0.4655], ["O", 0.9511, 0.6546, 0.4527], ["Sc", 0.0601, 0.0803, 0.3847], ["Al", 0.1201, 0.2762, 0.7689], ["O", 0.6669, 0.7519, 0.4917], ["O", 0.2402, 0.9001, 0.4871], ["O", 0.7569, 0.4914, 0.5697], ["Al", 0.7074, 0.6192, 0.5343], ["O", 0.0958, 0.509, 0.438], ["O", 0.9383, 0.9647, 0.456], ["N", 0.7161, 0.1648, 0.3195], ["O", 0.8068, 0.9067, 0.6023], ["O", 0.6389, 0.1524, 0.8132], ["Sc", 0.4746, 0.4942, 0.7899], ["Sc", 0.4773, 0.5841, 0.4596], ["O", 0.4662, 0.0447, 0.3991], ["Sc", 0.8303, 0.3875, 0.3382], ["Al", 0.7352, 0.7108, 0.72], ["O", 0.8416, 0.1067, 0.5192], ["Al", 0.0837, 0.0113, 0.7171], ["Sc", 0.9961, 0.3924, 0.6869], ["N", 0.6353, 0.7854, 0.6916], ["H", 0.8287, 0.5708, 0.2607], ["H", 0.7535, 0.8045, 0.3017], ["H", 0.6949, 0.1521, 0.1931], ["H", 0.6902, 0.4158, 0.2543], ["H", 0.793, 0.3465, 0.9128], ["H", 0.9695, 0.7397, 0.8874], ["H", 0.5793, 0.4676, 0.8948], ["H", 0.6306, 0.2591, 0.9241]]}, "structure_after_r2scan": {"lattice_angstrom": [[10.97, 0.0, 0.0], [-5.485, 9.5, 0.0], [0.0, 0.0, 25.903]], "sites_fractional": [["W", 0.2136, 0.682, 0.0542], ["S", 0.8818, 0.349, 0.9944], ["S", 0.8803, 0.3485, 0.1149], ["W", 0.3788, 0.0138, 0.0543], ["S", 0.0467, 0.6817, 0.9935], ["S", 0.0467, 0.6822, 0.1148], ["W", 0.2139, 0.1819, 0.0538], ["S", 0.8801, 0.8485, 0.9932], ["S", 0.8802, 0.8492, 0.1146], ["W", 0.3801, 0.5155, 0.054], ["S", 0.0477, 0.1827, 0.9932], ["S", 0.0471, 0.1813, 0.1145], ["W", 0.5466, 0.8488, 0.0539], ["S", 0.2136, 0.5156, 0.9935], ["S", 0.2141, 0.5156, 0.1149], ["W", 0.5467, 0.3496, 0.0539], ["S", 0.213, 0.0145, 0.9933], ["S", 0.2128, 0.0151, 0.1147], ["W", 0.7136, 0.6828, 0.0541], ["S", 0.3803, 0.3493, 0.9931], ["S", 0.3801, 0.3487, 0.1145], ["W", 0.8807, 0.0152, 0.0534], ["S", 0.5468, 0.6823, 0.9933], ["S", 0.5466, 0.6823, 0.1146], ["W", 0.7135, 0.1812, 0.0544], ["S", 0.3795, 0.8481, 0.9934], ["S", 0.3804, 0.8485, 0.1151], ["W", 0.88, 0.5157, 0.0543], ["S", 0.5453, 0.1802, 0.9946], ["S", 0.546, 0.1828, 0.1142], ["W", 0.0464, 0.8485, 0.054], ["S", 0.7139, 0.517, 0.9936], ["S", 0.7131, 0.5157, 0.1148], ["W", 0.048, 0.3488, 0.0543], ["S", 0.7132, 0.0153, 0.993], ["S", 0.715, 0.0143, 0.1139], ["O", 0.6965, 0.0591, 0.7034], ["Al", 0.3099, 0.3662, 0.3532], ["O", 0.7948, 0.6815, 0.376], ["O", 0.7067, 0.3288, 0.8982], ["Al", 0.9055, 0.2821, 0.5819], ["Sc", 0.677, 0.8989, 0.5374], ["Al", 0.3176, 0.9482, 0.7294], ["O", 0.1355, 0.8804, 0.7198], ["O", 0.5156, 0.3158, 0.7738], ["Al", 0.3389, 0.1858, 0.8014], ["O", 0.4633, 0.1328, 0.2934], ["Sc", 0.4705, 0.8499, 0.4214], ["Sc", 0.021, 0.8462, 0.4805], ["O", 0.6571, 0.2724, 0.4877], ["Al", 0.005, 0.1186, 0.5022], ["Al", 0.3188, 0.4589, 0.6772], ["O", 0.3289, 0.0174, 0.7919], ["O", 0.1682, 0.3867, 0.7141], ["O", 0.9484, 0.2137, 0.6476], ["Al", 0.9847, 0.7268, 0.6915], ["Sc", 0.9799, 0.8904, 0.5953], ["Al", 0.2947, 0.0848, 0.5203], ["O", 0.471, 0.8782, 0.2943], ["O", 0.5811, 0.3141, 0.6421], ["O", 0.4268, 0.8709, 0.8509], ["O", 0.0865, 0.2282, 0.4491], ["O", 0.6831, 0.6504, 0.7838], ["O", 0.0928, 0.8875, 0.3983], ["Al", 0.2928, 0.8121, 0.3136], ["O", 0.4057, 0.2657, 0.5455], ["O", 0.7727, 0.3079, 0.7121], ["Sc", 0.436, 0.2625, 0.6986], ["Al", 0.4593, 0.0359, 0.8365], ["O", 0.5268, 0.7132, 0.3883], ["Sc", 0.8192, 0.9856, 0.6728], ["Al", 0.4558, 0.7362, 0.72], ["Sc", 0.5119, 0.3165, 0.4434], ["Al", 0.7932, 0.4704, 0.7344], ["Al", 0.5605, 0.1708, 0.3535], ["O", 0.6057, 0.0674, 0.2064], ["O", 0.0494, 0.2418, 0.5588], ["O", 0.8533, 0.9483, 0.3471], ["O", 0.1798, 0.6647, 0.5509], ["O", 0.5067, 0.8132, 0.5829], ["O", 0.4073, 0.0429, 0.5589], ["O", 0.0689, 0.0584, 0.65], ["Al", 0.9981, 0.5105, 0.7961], ["Sc", 0.7487, 0.8268, 0.4086], ["O", 0.8853, 0.7351, 0.8722], ["N", 0.8074, 0.4706, 0.8063], ["O", 0.9908, 0.569, 0.7287], ["Al", 0.6251, 0.3146, 0.8306], ["O", 0.9775, 0.4475, 0.6209], ["Sc", 0.3642, 0.8435, 0.5373], ["O", 0.2522, 0.637, 0.3101], ["N", 0.0256, 0.7542, 0.6249], ["O", 0.1526, 0.6252, 0.8242], ["O", 0.5917, 0.492, 0.4861], ["O", 0.5473, 0.9516, 0.4919], ["O", 0.3687, 0.6307, 0.6633], ["Sc", 0.6283, 0.5241, 0.3361], ["O", 0.3293, 0.4695, 0.5189], ["Al", 0.1689, 0.5901, 0.3742], ["O", 0.3197, 0.1334, 0.4526], ["Al", 0.9629, 0.7014, 0.3865], ["Al", 0.4015, 0.415, 0.5664], ["O", 0.1065, 0.0323, 0.5339], ["Sc", 0.9811, 0.6012, 0.5757], ["O", 0.3584, 0.6912, 0.472], ["O", 0.4515, 0.4564, 0.7124], ["O", 0.2078, 0.4436, 0.3748], ["O", 0.2077, 0.899, 0.2933], ["O", 0.2817, 0.3449, 0.6241], ["O", 0.3611, 0.817, 0.7428], ["O", 0.6916, 0.9905, 0.4061], ["Al", 0.6758, 0.5016, 0.6289], ["O", 0.9844, 0.1047, 0.7501], ["Al", 0.7683, 0.6072, 0.832], ["Al", 0.3269, 0.7345, 0.8087], ["Al", 0.5393, 0.7102, 0.6267], ["Al", 0.2762, 0.9636, 0.4216], ["N", 0.7711, 0.5828, 0.6896], ["N", 0.6447, 0.3526, 0.3766], ["O", 0.8821, 0.7456, 0.5375], ["Al", 0.0418, 0.3286, 0.409], ["Al", 0.2839, 0.0761, 0.3034], ["Al", 0.6412, 0.1693, 0.6674], ["O", 0.4499, 0.1885, 0.8598], ["O", 0.2493, 0.1525, 0.7347], ["Sc", 0.7839, 0.1643, 0.7664], ["N", 0.2329, 0.1766, 0.3406], ["O", 0.4395, 0.4271, 0.4037], ["Sc", 0.8663, 0.4424, 0.4633], ["Al", 0.0985, 0.2132, 0.6198], ["Sc", 0.1785, 0.5202, 0.5068], ["O", 0.6576, 0.7118, 0.2916], ["Sc", 0.4631, 0.6757, 0.3103], ["O", 0.9007, 0.8539, 0.7097], ["O", 0.4111, 0.6405, 0.7814], ["O", 0.9841, 0.338, 0.7841], ["O", 0.9795, 0.2089, 0.3563], ["N", 0.5684, 0.5708, 0.5949], ["O", 0.9972, 0.5767, 0.3557], ["O", 0.2664, 0.3073, 0.8096], ["Al", 0.8015, 0.0808, 0.3506], ["O", 0.5931, 0.4776, 0.8577], ["O", 0.7156, 0.1901, 0.6024], ["O", 0.2725, 0.7875, 0.3857], ["O", 0.9422, 0.401, 0.5259], ["O", 0.8553, 0.2916, 0.4154], ["O", 0.4317, 0.4805, 0.3069], ["Sc", 0.5821, 0.2432, 0.5617], ["Al", 0.5682, 0.0523, 0.2712], ["N", 0.7525, 0.4771, 0.2798], ["O", 0.4585, 0.0842, 0.6925], ["Sc", 0.711, 0.1283, 0.4627], ["O", 0.9388, 0.6477, 0.4526], ["Sc", 0.0502, 0.0742, 0.3837], ["Al", 0.1154, 0.277, 0.7698], ["O", 0.6567, 0.744, 0.4902], ["O", 0.2312, 0.8953, 0.487], ["O", 0.7492, 0.4884, 0.569], ["Al", 0.698, 0.6145, 0.533], ["O", 0.0842, 0.5021, 0.4373], ["O", 0.93, 0.9568, 0.4538], ["N", 0.7065, 0.1581, 0.3184], ["O", 0.7978, 0.9073, 0.6015], ["O", 0.6376, 0.154, 0.8133], ["Sc", 0.4677, 0.4933, 0.7894], ["Sc", 0.4657, 0.5753, 0.4584], ["O", 0.4573, 0.0397, 0.3987], ["Sc", 0.8211, 0.3798, 0.3376], ["Al", 0.7267, 0.7094, 0.7194], ["O", 0.8277, 0.0925, 0.5124], ["Al", 0.0751, 0.0123, 0.7175], ["Sc", 0.9951, 0.3967, 0.6885], ["N", 0.627, 0.784, 0.6911], ["H", 0.8218, 0.5639, 0.2596], ["H", 0.7442, 0.7977, 0.3004], ["H", 0.6938, 0.149, 0.1976], ["H", 0.6824, 0.4095, 0.2533], ["H", 0.8016, 0.3506, 0.906], ["H", 0.9753, 0.7447, 0.8799], ["H", 0.5675, 0.4618, 0.8937], ["H", 0.6433, 0.2622, 0.924]]}, "definitions": "The barrier for holes is the channel's valence edge less the insulator's, and that for electrons is the insulator's conduction edge less the channel's. By our own rule, the glass's valence edge passes over one filled level for every 20 anions, which in oxides usually puts it 0.2 to 0.7 eV under the highest, and with nitrogen can put it further. Its conduction edge passes over up to as many empty levels that are spread over fewer than ten atoms.", "run_times": ["r²SCAN and HSE06 on the channel in our DFT code, 2 runs (3 to 12 atoms): 22 to 28 s each on 16 vCPUs (AMD EPYC, Intel Xeon).", "melt, quench and vibrations of the glass with PET-MAD, 6 runs (119 atoms): 2,508 to 2,598 s each on 4 vCPUs (AMD EPYC).", "r²SCAN relaxation of the glass in our DFT code, 6 runs (119 atoms): 114 to 399 s each on 16 vCPUs (AMD EPYC).", "levels of the glass in our DFT code, once with HSE06 and twice with dielectric-dependent PBE0, 6 runs (119 atoms): 229 to 362 s each on 16 vCPUs (AMD EPYC).", "melt and quench of the film with PET-MAD, 16 runs (145 atoms): 1,000 to 2,717 s each on 4 vCPUs (AMD EPYC, Intel Xeon).", "relaxation of the sheet on the film with PET-MAD and D3, 16 runs (181 atoms): 473 to 828 s each on 4 vCPUs (AMD EPYC).", "r²SCAN+rVV10 relaxation of the stack in our DFT code, 16 runs (181 atoms): 80 to 136 s each on 16 vCPUs (AMD EPYC, Intel Xeon)."]}